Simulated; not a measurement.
{"formula": "InF3", "space_group": "R-3c", "property": "relaxed structure and ground state", "method": {"name": "BEEF-vdW", "program": "VASP 6.6.1", "in_general": "The crystal is relaxed with density functional theory in VASP, a plane-wave PAW code, using BEEF-vdW, a nonlocal van der Waals functional that was trained on molecules, solids and surfaces, with spin. DFT starts from a learned potential's guess (PET-MAD or PET-OMat) where that lies near the starting structure, and from the starting structure too where the guess goes far. A few collinear magnetic orders are tried wherever a moment survives, and the relaxation keeps the starting symmetry unless such an order lowers it. All this is at 0 K, for perfectly ordered crystals, without zero-point energy, spin–orbit coupling or a Hubbard U. VASP gives the energies, forces and stresses, and our own optimiser moves the atoms and the cell, with the stress corrected for the finite cutoff."}, "values": {"volume_Å3_per_atom": 15.87, "density_g_per_cm3": 4.49, "formation_energy_eV_per_atom": -2.618, "band_gap_eV": 4.08, "least_direct_gap_eV": 4.1, "magnetic_order": "none"}, "structure": {"cell": {"a": 5.456, "c": 14.772}, "sites": [["In", "6b", 0, 0, 0], ["F", "18e", 0.3729, 0, 0.25]], "relaxed_in": "BEEF-vdW", "starting_structure": "a measured one from the Crystallography Open Database", "before_relaxation": {"space_group": "R-3c", "cell": {"a": 5.41, "c": 14.377}, "sites": [["In", "6b", 0, 0, 0], ["F", "18e", 0.3916, 0, 0.25]]}}, "measured": ["Measured at an unlisted temperature: a = 5.410 Å and c = 14.377 Å (Hoppe and Kissel, Journal of Fluorine Chemistry 24, 327, 1984; COD 1535574). The relaxed volume is 4.5% larger. In the measured cell, the relaxed fractional coordinates put every atom within 0.11 Å of its measured place."], "notes_on_the_results": {"notes": ["Relaxed InF₃: space group R-3c, 8 atoms in the primitive cell, 15.87 Å³ per atom, 4.49 g/cm³", "Neighbours: In has 6 F at 2.12 Å [InF₆ octahedron]. F has 2 In at 2.12 Å (142° apart). The shortest In–In distance is 4.00 Å.", "DFT ends in this structure both from the starting structure and from a learned potential's guess.", "Formation energy: −2.618 eV per atom, from tetragonal In (space group I4/mmm) and F₂ molecules.", "Magnetism: no moments survive from a start with parallel spins.", "Band gap (BEEF-vdW): 4.08 eV, indirect, from the zone-boundary point k = (0, 0.5, 1) to Γ. The least direct gap is 4.10 eV, at Γ. Here k is in the reciprocal axes of the conventional cell."]}, "run_times": {"this_calculation": ["VASP, BEEF-vdW single point, 3 runs (8 atoms): from 30 s to 38 s (both of those: 50 k-points, spin-polarised, light settings) on 16 vCPUs, summing to 1.7 min.", "The learned potential PET-OMat, finite-difference Hessian to precondition DFT's relaxation, 2 runs (8 atoms): 11 s each on 4 vCPUs (AMD EPYC).", "VASP, BEEF-vdW relaxation, 2 runs (8 atoms): 96 s (3×3×3 k-mesh, 6 steps) and 1.9 min (50 k-points, 4 steps) on 16 vCPUs (AMD EPYC).", "VASP, BEEF-vdW single point with band energies (8 atoms, 108 k-points, bands at 81 k-points): 61 s on 16 vCPUs (Intel Xeon).", "Together these used 1.7 vCPU-hours."]}}